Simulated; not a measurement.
{"formula": "CoPt", "space_group": "Cmcm", "property": "magnetic moments under pressure", "method": {"name": "r²SCAN, from cells of slightly less and more volume with the shape and atoms relaxed, at 0 K", "program": "dft", "known_error": "In our tests of r²SCAN on three strongly magnetic metals, the net moment's fall with pressure was within 12% of the measured one in two of them, but three times too small in YFe₂, and in 29 crystals whose d ln m/d ln V was 1 or more, another meta-GGA found no magnetic order in half, and typically differed by a factor of two in the rest."}, "notes": ["The values leave out spin–orbit coupling.", "The remaining notes are on the crystal's structure and ground state.", "r²SCAN puts the magnetic metals Cr, Fe and Co too low in energy beside many of their compounds, so one that has been made can seem unstable, most of all where that element is among its competing phases.", "r²SCAN can give a metal moments that are too large, or that the real one lacks, and can choose the wrong order."], "caution": "The crystal's structure or ground state is in some doubt; see the notes after the results.", "values": {"log_moment_slope_with_log_volume": 0.29, "hydrostatic_bulk_modulus_GPa": 232}, "structure": {"cell": {"a": 2.682, "b": 9.805, "c": 4.053}, "sites": [["Co", "4c", 0, 0.0648, 0.25], ["Pt", "4c", 0, 0.3307, 0.25]], "relaxed_in": "r²SCAN", "starting_structure": "a calculated one from the Alexandria database"}, "ground_state": {"method": "r²SCAN", "program": "dft", "energy_above_hull_meV_per_atom": 24, "magnetic_order": "ferromagnetic"}, "notes_on_the_results": {"notes": ["With 2% less and more volume (steps of 0.02 in ln V), and the shape and atoms relaxed, in the same magnetic order, the pressure changes by +4.88 and −4.40 GPa, which is a bulk modulus of 232 GPa. Each 1% of volume changes a by 0.31%, b by 0.34% and c by 0.35%.", "The integral of the spin density's size, which is 1.40 μB per atom, changes by −0.61% when squeezed and by +0.54% when stretched, so d ln m/d ln V is 0.29. The net moment changes by −0.013 and +0.011 μB per formula unit.", "The remaining notes are on the crystal's structure and ground state.", "Another structure of this formula, a measured one (COD 1525472) in space group P4/mmm, lies 22 meV per atom below the crystal."]}, "run_times": {"this_property": ["r²SCAN relaxation in a fixed cell, 8 runs (4 atoms, 3,888 k-points, spin-polarised): from 18 s to 31 s (both of those: 3 steps) on 16 vCPUs (AMD EPYC), summing to 3.3 min."]}}